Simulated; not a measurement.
{"formula": "Mg4In5Ga", "space_group": "P4/mmm", "property": "Bader charges", "method": {"name": "r²SCAN, with Bader's analysis of the density", "program": "our DFT code", "known_error": "In our tests on over 100 crystals, our DFT code's and VASP's mean charges of an element differed by 0.01 e in the median, and by about 0.3 e at most, in perchlorates, where our DFT code's match a calculation with all the electrons."}, "notes": ["Sites are numbered by element in the order of the structure's list, and are given only where an element's atoms differ by 0.05 e or more.", "A Bader charge is not an oxidation state: in a salt it's usually smaller, and in an alloy it also counts how the atoms share the space.", "Our own script averages the atoms' charges, and gives any maximum of the density on a bond between two like atoms of a non-metal or metalloid to those atoms.", "Electrons between the atoms, as in an electride, count as an atom's unless the density has a maximum there."], "values": {"mean_charges_e": {"Mg": 1.42, "In": -1.11, "Ga": -0.11}, "charges_of_unlike_sites_e": {"In1": -1.42, "In2": -1.46, "In3": -0.62}, "mean_basin_volumes_Å3": {"Mg": 8.2, "In": 34.3, "Ga": 20.9}}, "structure": {"cell": {"a": 3.226, "c": 21.667}, "sites": [["Mg", "2g", 0, 0, 0.1007], ["Mg", "2g", 0, 0, 0.3007], ["In", "1c", 0.5, 0.5, 0], ["In", "2h", 0.5, 0.5, 0.2008], ["In", "2h", 0.5, 0.5, 0.4021], ["Ga", "1b", 0, 0, 0.5]], "relaxed_in": "r²SCAN", "starting_structure": "a calculated one from the Alexandria database"}, "ground_state": {"method": "r²SCAN", "program": "our DFT code", "energy_above_hull_meV_per_atom": 42, "magnetic_order": "none"}, "run_times": {"this_property": ["Our DFT code, r²SCAN single point with Bader charges (10 atoms, 484 k-points): 35 s on 4 vCPUs (Intel Xeon)."]}}